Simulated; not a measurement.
{"formula": "EuAu2Ge2", "space_group": "I4/mmm", "property": "magnetic ground state among collinear orders", "method": {"name": "r²SCAN", "program": "dft", "known_error": "On compounds whose moments are Eu's in our tests, it told rightly whether a magnet has a net moment or is an antiferromagnet in 40 of 65, gave a net moment to 25 of the 51 antiferromagnets, and gave moments to all 6 that have no magnetic order. Its competing phases and elements may have used one too. Put on one zero, their energies agreed within 0.13 meV per atom in nine of ten, but about one magnetic run in fifty ended in another state."}, "notes": ["The moments are spins alone, and a site's is that within a sphere whose radius is about 0.4 of its atom's shortest bond.", "The values with spin–orbit coupling rest on a further run, with no atom moved and the spins started along c. All the others leave it out.", "r²SCAN puts Eu's filled 4f levels too high, which narrows the gap of a compound of divalent Eu or closes it, and its volume can be 5% too small.", "r²SCAN can choose the wrong magnetic order in a metal."], "caution": "Some of these results are doubtful; see the notes after them.", "values": {"magnetic_order": "antiferromagnetic", "kind_of_order_is_decided_in_this_method": true, "net_moment_μB_per_formula_unit": 0.0, "site_moments_μB": {"Eu": [6.83, -6.83]}, "with_spin_orbit": {"sizes_of_spin_moments_μB": {"Eu": 6.78}}, "without_it_on_the_same_k_points": {"sizes_of_spin_moments_μB": {"Eu": 6.83}}, "list_of_orders": [{"order": "the ground state's order (spins opposed in half of the Eu–Eu pairs at 4.49 Å and half at 6.07 Å)", "energy_meV_per_magnetic_atom": -11.7}, {"order": "spins opposed in all of the Eu–Eu pairs at 4.49 Å and half at 6.07 Å", "energy_meV_per_magnetic_atom": -5.6}, {"order": "spins opposed in none of the Eu–Eu pairs at 4.49 Å and all at 6.07 Å", "energy_meV_per_magnetic_atom": -5.2}, {"order": "parallel spins", "energy_meV_per_magnetic_atom": 0}]}, "structure": {"cell": {"a": 4.477, "c": 10.39}, "sites": [["Eu", "2a", 0, 0, 0], ["Au", "4d", 0, 0.5, 0.25], ["Ge", "4e", 0, 0, 0.3817]], "relaxed_in": "r²SCAN", "starting_structure": "a calculated one from the Materials Project"}, "ground_state": {"method": "r²SCAN", "program": "dft", "energy_above_hull_meV_per_atom": 0}, "notes_on_the_results": {"notes": ["By their coarse meshes of k-points, the list's energies can be several meV off.", "Spins are opposed in half of the Eu–Eu pairs at 4.48 Å and in half at 6.08 Å. The spins form alternating (101) layers, 4.1 Å apart.", "This is the lowest state found from four collinear starts. The list's distances and energies, per Eu, are from rougher runs with fewer k-points, on the structure relaxed from parallel spins. With the two compared states relaxed and with the full k-points, this state lies 8.0 meV per Eu below parallel spins.", "Spin–orbit coupling takes the ground state's density of states at the Fermi level from 0.44 to 0.55 per eV per atom."]}}